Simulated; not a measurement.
{"formula": "Co3RuIr12", "space_group": "P4/mmm", "property": "Mössbauer parameters", "of": {"nucleus": "193Ir"}, "method": {"name": "r²SCAN", "program": "dft", "known_error": "These runs use the DFT code's usual PAW data, as the ground state did."}, "notes": ["The hyperfine field rests on the calculated magnetic order, leaves out its orbital and dipolar parts, which can be as large, and isn't given as a value. It has hardly been tested at this nucleus, and may be several times off.", "Spin–orbit coupling is left out, which can move the gradients at and beside Ir. In our tests it moved some heavy elements' by next to nothing, and Bi's in Bi₂Se₃ by over half.", "The gradients are those of the magnetic state, whose order, uneven filling of the orbitals or slight distortion can give a site a gradient or an asymmetry that the structure's symmetry forbids.", "A range runs over a site's atoms, which the magnetic state makes differ.", "The remaining notes are on the crystal's structure and ground state.", "r²SCAN puts the magnetic metals Cr, Fe and Co too low in energy beside many of their compounds, so one that has been made can seem unstable, most of all where that element is among its competing phases.", "r²SCAN can give a metal moments that are too large, or that the real one lacks, and can choose the wrong order."], "caution": "Some of these results are doubtful; see the notes after them.", "structure": {"cell": {"a": 3.794, "c": 15.19}, "sites": [["Co", "1a", 0, 0, 0], ["Co", "2g", 0, 0, 0.2457], ["Ru", "1b", 0, 0, 0.5], ["Ir", "1c", 0.5, 0.5, 0], ["Ir", "1d", 0.5, 0.5, 0.5], ["Ir", "2h", 0.5, 0.5, 0.2494], ["Ir", "4i", 0, 0.5, 0.1245], ["Ir", "4i", 0, 0.5, 0.3744]], "relaxed_in": "r²SCAN", "starting_structure": "a calculated one from the Alexandria database"}, "values": {"sites": {"Ir1": {"isomer_shift_mm_per_s": 0.42, "quadrupole_splitting_mm_per_s": -1.26, "Vzz_1e21_V_per_m2": -8.17, "asymmetry": 0.16, "Vzz_axis": "along c", "contact_hyperfine_field_T": null}, "Ir2": {"isomer_shift_mm_per_s": 0.54, "quadrupole_splitting_mm_per_s": 0.15, "contact_hyperfine_field_T": null}, "Ir3": {"isomer_shift_mm_per_s": 0.39, "quadrupole_splitting_mm_per_s": -1.28, "Vzz_1e21_V_per_m2": -8.28, "asymmetry": 0.1, "Vzz_axis": "along c", "contact_hyperfine_field_T": null}, "Ir4": {"isomer_shift_mm_per_s": {"from": 0.39, "to": 0.44}, "quadrupole_splitting_mm_per_s": {"from": -1.53, "to": -1.13}, "Vzz_1e21_V_per_m2": {"from": -9.87, "to": -7.32}, "asymmetry": {"from": 0.0, "to": 0.13}, "Vzz_axis": "at right angles to c", "contact_hyperfine_field_T": null}, "Ir5": {"isomer_shift_mm_per_s": 0.42, "quadrupole_splitting_mm_per_s": {"from": -0.82, "to": -0.75}, "Vzz_1e21_V_per_m2": {"from": -5.3, "to": -4.84}, "asymmetry": {"from": 0.07, "to": 0.15}, "Vzz_axis": "at right angles to c", "contact_hyperfine_field_T": null}}, "mean_isomer_shift_mm_per_s": 0.42}, "ground_state": {"method": "r²SCAN", "program": "dft", "energy_above_hull_meV_per_atom": 30, "magnetic_order": "antiferromagnetic"}, "notes_on_the_results": {"notes": ["The parameters are for atoms at rest. Velocities are for the γ ray of 73 keV. The splitting has the sign of eQVzz, for the ground level's tabulated quadrupole moment Q of +751 mb (Stone, IAEA, INDC(NDS)-0833, 2021). A site's number counts its element's sites in the structure's order.", "At Ir1 the calculation gives a contact hyperfine field of zero.", "At Ir2, a coarser mesh of k-points changes the quadrupole splitting by 0.10 mm/s.", "So its gradient, in 10²¹ V/m², isn't given as a value: Vzz = +0.89 at right angles to c and η = 0.86.", "At Ir2 the calculation gives a contact hyperfine field of zero.", "At Ir3 the calculation gives a contact hyperfine field of zero.", "At Ir4 the calculation gives a contact hyperfine field of size 0.0 to 1.8 T.", "At Ir5, a coarser mesh of k-points changes the quadrupole splitting by 0.06 mm/s.", "At Ir5 the calculation gives a contact hyperfine field of size 0.0 to 3.8 T.", "By Löwdin's projections in the DFT code, Ir1's d orbitals hold 7.93 electrons, and dxy + dx²−y² − (dxz + dyz)/2 − dz² is +0.07, with z along the axis of Vzz; Ir3's d orbitals hold 7.92 electrons, and dxy + dx²−y² − (dxz + dyz)/2 − dz² is +0.07, with z along the axis of Vzz; Ir4's d orbitals hold 7.92 electrons, and dxy + dx²−y² − (dxz + dyz)/2 − dz² is +0.05, with z along the axis of Vzz. These counts move charge from anions to cations, so they compare only between sites with like neighbours, and to about 0.03 electron. A positive imbalance makes Vzz more positive, but uneven p orbitals, which aren't counted, often outweigh it.", "The isomer shift is against Ir metal, from the density at the nucleus by a straight line that is fitted to the measured shifts of 7 sites. So few sites make the known error itself unsure, and five of them are complex ions, which we calculated in salts of our own choice."]}, "run_times": {"this_property": ["r²SCAN single point with electric field gradients (32 atoms, 252 k-points, spin-polarised): 6.5 min on 16 vCPUs (Intel Xeon).", "r²SCAN single point with electric field gradients on a coarser k-mesh as a check (32 atoms, 112 k-points, spin-polarised): 5.6 min on 16 vCPUs (Intel Xeon).", "r²SCAN single point (32 atoms, 800 k-points, spin-polarised): 5.0 min on 32 vCPUs (Intel Xeon).", "Together these used 5.9 vCPU-hours."]}}